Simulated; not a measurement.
{"material": "amorphous Ti₂Y₂O₇ on Ge₇Sn", "family": "amorphous insulators on silicon, germanium and other cubic channels", "design": {"channel": "Ge7Sn", "host": "Y", "guest": "Ti", "share": 0.5, "nitrogen": 0}, "what": "one cell of amorphous Ti₂Y₂O₇", "formula": "Ti18Y18O63", "method": "Quenched from the melt with the learned potential PET-MAD, which also gave the vibrations, and relaxed with its cell in r²SCAN (our DFT code). The gap with vibrations is from one snapshot, so its difference from the gap at rest is noisy. A gap is at Γ. It passes over one filled level for every 20 anions, and up to as many empty ones that are spread over fewer than ten atoms. The optical permittivity is from r²SCAN in VASP.", "check_against_measurements": {"summary": "This method failed its check, against internal photoemission from one group on 12 channels and photoemission from seven groups on silicon. Between channels, a change in the insulator's conduction edge over the channel's valence edge was 0.68 eV off (root mean square), where 0.5 was allowed and predicting no change gives 0.70. A change of insulator was 0.69 eV off for electrons, against 0.64, and 0.87 for holes, against 0.92. Without silica, both were about twice as far off as predicting no change. Against internal photoemission, the conduction edges of insulators other than silica lay 0.5 eV too low on silicon, on average, and 0.5 eV too high on germanium. Barriers for holes were 0.7 eV too high on average, and Al₂O₃'s and HfO₂'s on silicon 0.9 to 2.3 eV too high. Nine of the alloy channels weren't compared, SiGe among them. The channel's gap, which the barrier for electrons subtracts, is unchecked, as are the density, the permittivity and the bonds.", "properties": {}}, "caveats": ["By our own rule, a cell is partly crystallised if its cations' strongest Bragg peak is over half a perfect crystal's. Glassy ones have 0.15 to 0.4 of it, and some lie between.", "The hybrid's gaps of these glasses can miss those of real films by about 2 eV either way. Silica's is 9.9 eV against a measured 8.9 (Afanas'ev and Stesmans, 2000)."], "quench_ps": 13.8, "partly_crystallised": false, "density_g_cm3": 4.411, "optical_permittivity_zz": 4.347, "gap_ev": {"r2scan": 3.625, "hse06": 4.834, "dielectric_dependent_pbe0": 5.412, "dielectric_dependent_pbe0_with_vibrations": 5.051}, "cations": {"Ti": {"anions_around": 5.389, "median_bond_angstrom": 1.919}, "Y": {"anions_around": 6.944, "median_bond_angstrom": 2.321}}, "largest_force_left_ev_angstrom": 0.015, "structure_from_learned_potential": {"lattice_angstrom": [[11.132, 0.0, 0.0], [0.0, 11.132, 0.0], [0.0, 0.0, 11.132]], "sites_fractional": [["Y", 0.2398, 0.4093, 0.8998], ["Y", 0.497, 0.3201, 0.8023], ["O", 0.1392, 0.6147, 0.2848], ["Ti", 0.6871, 0.4861, 0.6285], ["Ti", 0.173, 0.6117, 0.1283], ["O", 0.1085, 0.843, 0.4671], ["Y", 0.1714, 0.1636, 0.3331], ["Ti", 0.947, 0.1451, 0.159], ["O", 0.0009, 0.7248, 0.6572], ["O", 0.3352, 0.2344, 0.9053], ["Y", 0.003, 0.108, 0.8406], ["O", 0.1655, 0.3556, 0.3383], ["O", 0.3512, 0.1847, 0.2054], ["Ti", 0.5092, 0.7122, 0.2497], ["O", 0.4431, 0.4547, 0.955], ["O", 0.592, 0.3258, 0.621], ["O", 0.0632, 0.4525, 0.6479], ["Y", 0.2792, 0.1052, 0.0383], ["O", 0.7602, 0.1819, 0.4752], ["O", 0.0599, 0.956, 0.9948], ["Ti", 0.3322, 0.6282, 0.6946], ["Y", 0.4466, 0.8692, 0.7613], ["O", 0.0759, 0.3015, 0.8636], ["O", 0.4259, 0.6784, 0.8413], ["O", 0.3662, 0.9641, 0.6129], ["O", 0.9354, 0.4966, 0.3998], ["O", 0.2999, 0.0103, 0.3883], ["O", 0.4107, 0.3746, 0.4149], ["Ti", 0.0399, 0.5836, 0.7387], ["O", 0.2284, 0.4589, 0.0986], ["Y", 0.0122, 0.4281, 0.2322], ["O", 0.8744, 0.9602, 0.2036], ["Ti", 0.789, 0.5595, 0.3515], ["O", 0.9601, 0.1315, 0.3275], ["Ti", 0.0218, 0.8859, 0.6012], ["Y", 0.3791, 0.3948, 0.2257], ["Y", 0.5932, 0.2971, 0.4175], ["Y", 0.0471, 0.6503, 0.4508], ["O", 0.0226, 0.5745, 0.0827], ["Ti", 0.7906, 0.0769, 0.3608], ["O", 0.8879, 0.0906, 0.0124], ["O", 0.3362, 0.4495, 0.7138], ["Y", 0.8439, 0.6034, 0.9967], ["Y", 0.6232, 0.7803, 0.5166], ["Ti", 0.7796, 0.8266, 0.2658], ["Y", 0.2533, 0.4021, 0.5226], ["O", 0.8081, 0.5045, 0.2008], ["O", 0.5057, 0.1188, 0.4512], ["O", 0.8144, 0.3985, 0.6621], ["O", 0.657, 0.6811, 0.3211], ["O", 0.9666, 0.2131, 0.667], ["O", 0.1727, 0.5995, 0.8304], ["O", 0.6175, 0.8707, 0.187], ["O", 0.501, 0.7093, 0.0725], ["O", 0.4036, 0.5975, 0.2601], ["O", 0.4645, 0.8238, 0.3687], ["Y", 0.3044, 0.8115, 0.4932], ["Ti", 0.6402, 0.8236, 0.0229], ["O", 0.688, 0.4728, 0.4513], ["O", 0.5836, 0.3731, 0.2235], ["Y", 0.1381, 0.8165, 0.8678], ["O", 0.6815, 0.4827, 0.0079], ["O", 0.7198, 0.9244, 0.3922], ["O", 0.3653, 0.9416, 0.1412], ["O", 0.6817, 0.7059, 0.9076], ["O", 0.1057, 0.1702, 0.1364], ["O", 0.6614, 0.2274, 0.0342], ["O", 0.081, 0.9606, 0.734], ["O", 0.8279, 0.0401, 0.7823], ["O", 0.2591, 0.7787, 0.7052], ["O", 0.3002, 0.9295, 0.9097], ["O", 0.8079, 0.7677, 0.1065], ["O", 0.5943, 0.5011, 0.7771], ["O", 0.4502, 0.704, 0.5997], ["O", 0.5186, 0.9018, 0.947], ["O", 0.8323, 0.2573, 0.854], ["O", 0.234, 0.74, 0.0415], ["Ti", 0.3755, 0.8339, 0.0257], ["Ti", 0.3601, 0.0905, 0.5158], ["O", 0.6125, 0.1543, 0.8081], ["O", 0.743, 0.9417, 0.9604], ["O", 0.7278, 0.6472, 0.6146], ["O", 0.2417, 0.2024, 0.528], ["Ti", 0.9025, 0.9085, 0.03], ["O", 0.8704, 0.9118, 0.5826], ["Ti", 0.7042, 0.3633, 0.1178], ["Ti", 0.9579, 0.3478, 0.7514], ["Y", 0.7872, 0.8458, 0.7621], ["Ti", 0.5429, 0.5754, 0.9145], ["O", 0.8768, 0.2931, 0.1539], ["O", 0.9309, 0.785, 0.9088], ["O", 0.6203, 0.8845, 0.6776], ["O", 0.6755, 0.1315, 0.2673], ["Ti", 0.734, 0.1348, 0.9186], ["O", 0.2307, 0.6094, 0.544], ["O", 0.8724, 0.7192, 0.3564], ["Y", 0.495, 0.0205, 0.2758], ["Y", 0.7561, 0.1924, 0.6647], ["O", 0.9295, 0.5206, 0.835]]}, "structure_after_r2scan": {"lattice_angstrom": [[11.001, -0.035, 0.456], [-0.035, 10.396, 0.294], [0.456, 0.294, 11.45]], "sites_fractional": [["Y", 0.2226, 0.4093, 0.9138], ["Y", 0.473, 0.2826, 0.7915], ["O", 0.1641, 0.6862, 0.2684], ["Ti", 0.6805, 0.4756, 0.659], ["Ti", 0.1482, 0.624, 0.1296], ["O", 0.0991, 0.914, 0.4621], ["Y", 0.1609, 0.1226, 0.3538], ["Ti", 0.9256, 0.145, 0.146], ["O", 0.9688, 0.7667, 0.6341], ["O", 0.308, 0.2251, 0.9281], ["Y", 0.0173, 0.11, 0.8315], ["O", 0.1795, 0.3452, 0.3198], ["O", 0.3325, 0.1475, 0.2145], ["Ti", 0.4965, 0.6879, 0.2576], ["O", 0.4304, 0.4364, 0.0069], ["O", 0.5887, 0.3303, 0.6271], ["O", 0.0717, 0.4485, 0.6328], ["Y", 0.253, 0.0689, 0.0527], ["O", 0.7438, 0.2227, 0.4649], ["O", 0.0784, 0.9593, 0.9786], ["Ti", 0.3732, 0.6305, 0.7309], ["Y", 0.4766, 0.9496, 0.7636], ["O", 0.0615, 0.3145, 0.856], ["O", 0.4508, 0.6678, 0.8585], ["O", 0.3999, 0.1254, 0.6795], ["O", 0.9525, 0.5212, 0.3866], ["O", 0.323, 0.0135, 0.4348], ["O", 0.3908, 0.3421, 0.4892], ["Ti", 0.0581, 0.6104, 0.6862], ["O", 0.193, 0.4558, 0.1083], ["Y", 0.0049, 0.3889, 0.243], ["O", 0.898, 0.9414, 0.1912], ["Ti", 0.7906, 0.556, 0.3606], ["O", 0.9565, 0.1773, 0.3197], ["Ti", 0.0002, 0.9468, 0.6059], ["Y", 0.3597, 0.364, 0.194], ["Y", 0.5821, 0.3418, 0.4249], ["Y", 0.03, 0.7228, 0.4104], ["O", 0.9887, 0.5835, 0.1251], ["Ti", 0.8064, 0.099, 0.3837], ["O", 0.8885, 0.0831, 0.9993], ["O", 0.3489, 0.4509, 0.7573], ["Y", 0.8584, 0.5753, 0.9882], ["Y", 0.6297, 0.7568, 0.5147], ["Ti", 0.7602, 0.8415, 0.2554], ["Y", 0.2133, 0.4185, 0.4869], ["O", 0.7671, 0.4233, 0.2713], ["O", 0.514, 0.1408, 0.4352], ["O", 0.8171, 0.3888, 0.6508], ["O", 0.6545, 0.6679, 0.2935], ["O", 0.98, 0.2121, 0.66], ["O", 0.1802, 0.6238, 0.7829], ["O", 0.6136, 0.8828, 0.1762], ["O", 0.5069, 0.6838, 0.084], ["O", 0.4169, 0.5427, 0.2919], ["O", 0.4555, 0.8033, 0.375], ["Y", 0.2969, 0.8159, 0.5106], ["Ti", 0.6475, 0.8067, 0.0284], ["O", 0.6798, 0.5217, 0.4831], ["O", 0.5519, 0.3122, 0.2325], ["Y", 0.1635, 0.828, 0.8474], ["O", 0.6841, 0.4646, 0.0445], ["O", 0.6947, 0.9439, 0.3727], ["O", 0.3566, 0.8926, 0.1411], ["O", 0.695, 0.6783, 0.9186], ["O", 0.0929, 0.156, 0.1432], ["O", 0.6443, 0.2028, 0.0303], ["O", 0.1145, 0.9744, 0.7093], ["O", 0.8784, 0.9899, 0.7342], ["O", 0.3237, 0.8165, 0.6986], ["O", 0.3191, 0.9315, 0.9109], ["O", 0.8032, 0.7555, 0.101], ["O", 0.6047, 0.4535, 0.8169], ["O", 0.4585, 0.6526, 0.59], ["O", 0.5341, 0.8906, 0.9446], ["O", 0.8271, 0.232, 0.8344], ["O", 0.2337, 0.7099, 0.006], ["Ti", 0.3854, 0.8066, 0.0138], ["Ti", 0.366, 0.1616, 0.5273], ["O", 0.6166, 0.115, 0.803], ["O", 0.7574, 0.9261, 0.9407], ["O", 0.7214, 0.6498, 0.6543], ["O", 0.1998, 0.2045, 0.518], ["Ti", 0.9112, 0.8945, 0.0193], ["O", 0.8781, 0.0221, 0.5123], ["Ti", 0.6967, 0.3119, 0.1473], ["Ti", 0.9565, 0.3578, 0.7367], ["Y", 0.7851, 0.7975, 0.7632], ["Ti", 0.5575, 0.5357, 0.952], ["O", 0.8939, 0.3143, 0.1012], ["O", 0.9521, 0.7717, 0.9088], ["O", 0.6343, 0.8873, 0.6571], ["O", 0.7558, 0.1532, 0.2274], ["Ti", 0.7261, 0.1195, 0.9204], ["O", 0.167, 0.6472, 0.5316], ["O", 0.8352, 0.7403, 0.3762], ["Y", 0.4805, 0.0181, 0.293], ["Y", 0.7744, 0.1633, 0.6486], ["O", 0.9354, 0.5445, 0.798]]}, "run_times": ["r²SCAN and HSE06 on the channel's crystal in our DFT code (8 atoms): 55 s on 16 vCPUs (Intel Xeon).", "melt, quench and vibrations of the glass with PET-MAD, 6 runs (99 atoms): 2,020 to 2,360 s each on 4 vCPUs (AMD EPYC).", "r²SCAN relaxation of the glass in our DFT code, 6 runs (99 atoms): 101 to 805 s each on 16 vCPUs (AMD EPYC, Intel Xeon).", "levels of the glass in our DFT code, once with HSE06 and twice with dielectric-dependent PBE0, 6 runs (99 atoms): 215 to 1,195 s each on 16 vCPUs (AMD EPYC, Intel Xeon).", "melt and quench of the insulator on the channel with PET-MAD, 10 runs (236 atoms): 1,114 to 2,217 s each on 16 vCPUs (AMD EPYC).", "r²SCAN relaxation of the stack in our DFT code, 10 runs (236 atoms): 266 to 1,112 s each on 16 vCPUs (AMD EPYC, Intel Xeon)."]}